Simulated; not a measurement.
{"formula": "Sr2Rh4SnSb3", "space_group": "P-4m2", "property": "Bader charges", "method": {"name": "r²SCAN, with Bader's analysis of the density", "program": "our DFT code", "known_error": "In our tests on over 100 crystals, our DFT code's and VASP's mean charges of an element differed by 0.01 e in the median, and by about 0.3 e at most, in perchlorates, where our DFT code's match a calculation with all the electrons."}, "notes": ["Sites are numbered by element in the order of the structure's list, and are given only where an element's atoms differ by 0.05 e or more.", "A Bader charge is not an oxidation state: in a salt it's usually smaller, and in an alloy it also counts how the atoms share the space.", "Our own script averages the atoms' charges, and gives any maximum of the density on a bond between two like atoms of a non-metal or metalloid to those atoms.", "Electrons between the atoms, as in an electride, count as an atom's unless the density has a maximum there.", "The values leave out spin–orbit coupling."], "caution": "The crystal's structure or ground state is in some doubt; see the notes after the results.", "values": {"mean_charges_e": {"Sr": 1.41, "Rh": -0.8, "Sn": 0.35, "Sb": 0.01}, "charges_of_unlike_sites_e": {"Rh1": -0.61, "Rh2": -0.61, "Rh3": -1.0}, "mean_basin_volumes_Å3": {"Sr": 18.6, "Rh": 22.4, "Sn": 21.3, "Sb": 24.1}}, "structure": {"cell": {"a": 4.529, "c": 10.736}, "sites": [["Sr", "2g", 0, 0.5, 0.2484], ["Rh", "1a", 0, 0, 0], ["Rh", "1b", 0.5, 0.5, 0], ["Rh", "2g", 0, 0.5, 0.6282], ["Sn", "1c", 0.5, 0.5, 0.5], ["Sb", "1d", 0, 0, 0.5], ["Sb", "2g", 0, 0.5, 0.8722]], "relaxed_in": "r²SCAN", "starting_structure": "a calculated one from the Alexandria database"}, "ground_state": {"method": "r²SCAN", "program": "our DFT code", "energy_above_hull_meV_per_atom": 0, "magnetic_order": "ferromagnetic", "kind_of_order_is_decided_in_this_method": false}, "notes_on_the_results": {"notes": ["The remaining notes are on the crystal's structure and ground state.", "The magnetic order is undecided, since the lowest states are too close to rank with confidence. DFT often gives a metal weak moments that the real one lacks, so this one's may not be real."]}, "run_times": {"this_property": ["Our DFT code, r²SCAN single point with Bader charges (10 atoms, 512 k-points, spin-polarised): 48 s on 16 vCPUs (AMD EPYC)."]}}